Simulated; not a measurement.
{"formula": "GdPdBi", "space_group": "F-43m", "property": "relaxed structure and ground state", "method": {"name": "HSEsol", "program": "dft", "in_general": "The crystal is relaxed with density functional theory in a plane-wave PAW code, using HSEsol, a hybrid of PBEsol with a quarter of exact exchange at short range, with spin. DFT starts from a learned potential's guess (PET-MAD or PET-OMat) where that lies near the starting structure, and from the starting structure too where the guess goes far. A few collinear magnetic orders are tried wherever a moment survives, and the relaxation keeps the starting symmetry unless such an order lowers it. All this is at 0 K, for perfectly ordered crystals, without zero-point energy, spin–orbit coupling, a Hubbard U or long-range dispersion forces. Here r²SCAN relaxes each crystal first and searches its magnetic orders. HSEsol then relaxes it again on a coarser k-mesh, and its energy is corrected to the usual mesh by the change that r²SCAN shows between the two. In HSE06, where we tested it, that leaves an error of about 2 meV per atom in an insulator, and up to 20 in a metal. Where both functionals give a crystal no moments and a gap of over 0.15 eV, and r²SCAN shows that the coarser mesh displaces its structure, that is corrected in the same way.", "caveats": ["Spin–orbit coupling, which is left out, may narrow or close this gap. In our tests on 266 insulators with bismuth, pooled over methods from PBE and r²SCAN to hybrids and G₀W₀, it took 0.45 eV off the gap in the median, and up to 1.7.", "HSEsol keeps HSE06's screening length, which HSE06's authors chose partly by its agreement with 13 solids' measured band gaps, and this crystal may have been among them."]}, "structure": {"cell": {"a": 6.651}, "sites": [["Gd", "4a", 0, 0, 0], ["Pd", "4c", 0.25, 0.25, 0.25], ["Bi", "4b", 0.5, 0.5, 0.5]], "relaxed_in": "HSEsol", "starting_structure": "a calculated one from the Materials Project", "before_relaxation": {"space_group": "F-43m", "cell": {"a": 6.736}, "sites": [["Gd", "4a", 0, 0, 0], ["Pd", "4c", 0.25, 0.25, 0.25], ["Bi", "4b", 0.5, 0.5, 0.5]]}}, "values": {"volume_Å3_per_atom": 24.52, "density_g_per_cm3": 10.67, "formation_energy_eV_per_atom": -1.159, "band_gap_eV": 0.35, "least_direct_gap_eV": 0.6, "magnetic_order": "antiferromagnetic", "net_spin_moment_μB_per_formula_unit": 0.0, "largest_atomic_spin_moment_μB": 7.06}, "notes_on_the_results": {"notes": ["Relaxed GdPdBi: space group F-43m, 3 atoms in the primitive cell, 24.52 Å³ per atom, 10.67 g/cm³", "Neighbours: Gd has 4 Pd at 2.88 Å and 6 Bi at 3.33 Å. Pd has 4 Gd at 2.88 Å and 4 Bi at 2.88 Å. Bi has 4 Pd at 2.88 Å and 6 Gd at 3.33 Å.", "Formation energy: −1.159 eV per atom, from ferromagnetic hcp Gd (space group P6_3/mmc), fcc Pd (space group Fm-3m, ferromagnetic in the lowest state that our search found in HSEsol, unlike the real metal) and rhombohedral Bi (space group R-3m).", "Magnetism: antiferromagnetic, with no net moment. Spins are opposed in half of the Gd–Gd pairs at 4.70 Å and in all at 6.65 Å. The spins form alternating (111) layers, 3.8 Å apart. The moments within atomic spheres, whose radii are about 0.4 of each atom's shortest bond and so grow with it, are Gd ±7.06 μB. r²SCAN searched the magnetic orders from four collinear starts, and its best with opposed spins was then relaxed in HSEsol, as were parallel spins. In HSEsol it lies 6.4 meV per Gd below them, give or take 60 on these k-meshes, which is too little to rank them. So that difference isn't given as the energy between orders. In r²SCAN itself, the best order with opposed spins lies 8.5 meV per Gd below parallel spins.", "r²SCAN had relaxed the crystal to 25.39 Å³ per atom.", "Band gap (HSEsol): 0.35 eV, indirect. The least direct gap is 0.60 eV. That is in the zone of the magnetic cell, which is twice as large as the crystal's primitive cell and folds its bands. Spin–orbit coupling, which is left out, may narrow or close this gap. In our tests on 266 insulators with bismuth, pooled over methods from PBE and r²SCAN to hybrids and G₀W₀, it took 0.45 eV off the gap in the median, and up to 1.7. On this structure r²SCAN's gap is 0.26 eV, and its least direct gap is 0.45 eV."]}, "run_times": {"this_calculation": ["r²SCAN single point, 11 runs (spin-polarised): from 4 s (3 atoms, 5×5×5 k-mesh) to 22 s (12 atoms, 128 k-points, light settings) on 4 vCPUs (AMD EPYC), summing to 98 s.", "r²SCAN single point (6 atoms, 1,372 k-points, spin-polarised): 12 s on 16 vCPUs (AMD EPYC).", "r²SCAN relaxation (3 atoms, 8×8×8 k-mesh, spin-polarised, 4 steps): 8 s on 4 vCPUs (AMD EPYC).", "r²SCAN relaxation (3 atoms, 14×14×14 k-mesh, spin-polarised, 3 steps): 9 s on 16 vCPUs (AMD EPYC).", "HSEsol single point, 4 runs (spin-polarised): from 15 s (3 atoms, 128 k-points) to 73 s (6 atoms, 64 k-points) on 16 vCPUs, summing to 3.0 min.", "PBEsol+U single point, 6 runs (spin-polarised): from 3 s to 4 s (both of those: 6 atoms, 25 k-points) on 4 vCPUs (AMD EPYC), summing to 20 s.", "PBEsol+U search for the lowest filling of the orbitals, 3 runs (spin-polarised, light settings): from 2 s (3 atoms, 3×3×3 k-mesh) to 5 s (6 atoms, 25 k-points) on 4 vCPUs (AMD EPYC), summing to 10 s.", "HSEsol relaxation, 2 runs (spin-polarised, 5 steps): 96 s (3 atoms, 128 k-points) and 3.4 min (6 atoms, 64 k-points) on 16 vCPUs (AMD EPYC).", "r²SCAN single point with band energies (6 atoms, 256 k-points, bands at 99 k-points, spin-polarised): 24 s on 16 vCPUs (Intel Xeon).", "r²SCAN single point with band energies (6 atoms, 256 k-points, bands at 14 k-points, spin-polarised): 11 s on 4 vCPUs (AMD EPYC).", "HSEsol single point with band energies, 3 runs (6 atoms, 49 k-points, spin-polarised): from 71 s (bands at 3 k-points) to 2.5 min (bands at 2 k-points) on 16 vCPUs, summing to 5.1 min.", "Together these used 3.9 vCPU-hours."]}}